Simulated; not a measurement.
{"formula": "Rb2As3", "space_group": "Fmmm", "property": "infrared spectrum", "method": {"name": "r²SCAN+rVV10, from the harmonic vibrations at Γ and the Born charges, with the response to a field in r²SCAN", "program": "dft", "known_error": "In our tests of r²SCAN on 200 measured infrared and Raman lines of 41 crystals, half of the frequencies were within 1.6% and nine in ten within 7%, soft ones worst, but no intensity was compared with a measurement."}, "notes": ["By symmetry, the optical modes are 4Ag + 3B1g + 4B2g + 4B3g, seen in Raman spectra alone; 4B1u + 3B2u + 4B3u, seen in infrared spectra alone; and Au, seen in neither.", "Only a few kinds of bond are examined in naming a mode's motion, so it may also stretch others.", "The lines are at their harmonic, transverse frequencies. Stability away from Γ wasn't calculated. Intensities are areas, averaged over directions and for a mole of the formula as it's written. A relative one has the largest as 100, and is null where symmetry forbids the line. Brackets give the direction of the field that is absorbed. Only the main shares of the kinetic energy are given."], "caution": "Some of these results are doubtful; see the notes after them.", "values": {"infrared_active_lines": 11, "strongest_line_cm-1": 81, "its_intensity_km_per_mol": 60.8, "total_intensity_km_per_mol": 236, "highest_polar_longitudinal_frequency_cm-1": 277, "lines": [{"frequency_cm-1": 19, "symmetry": "B3g", "relative_intensity": null, "raman_active": true, "kinetic_energy": "As 90%", "motion": "bends As₆ groups"}, {"frequency_cm-1": 48, "symmetry": "B2g", "relative_intensity": null, "raman_active": true, "kinetic_energy": "As 99%", "motion": "turns As₆ groups"}, {"frequency_cm-1": 49, "symmetry": "B1g", "relative_intensity": null, "raman_active": true, "kinetic_energy": "As 59%, Rb 41%", "motion": "turns As₆ groups"}, {"frequency_cm-1": 54, "symmetry": "B3u (∥ a)", "relative_intensity": 21, "raman_active": false, "kinetic_energy": "Rb 88%"}, {"frequency_cm-1": 56, "symmetry": "B3g", "relative_intensity": null, "raman_active": true, "kinetic_energy": "Rb 77%, As 23%"}, {"frequency_cm-1": 59, "symmetry": "B3g", "relative_intensity": null, "raman_active": true, "kinetic_energy": "Rb 61%, As 39%"}, {"frequency_cm-1": 67, "symmetry": "B2g", "relative_intensity": null, "raman_active": true, "kinetic_energy": "Rb 84%, As 16%"}, {"frequency_cm-1": 69, "symmetry": "B1g", "relative_intensity": null, "raman_active": true, "kinetic_energy": "Rb 99%"}, {"frequency_cm-1": 69, "symmetry": "B2u (∥ b)", "relative_intensity": 3, "raman_active": false, "kinetic_energy": "Rb 79%, As 21%"}, {"frequency_cm-1": 76, "symmetry": "B1u (∥ c)", "relative_intensity": 3, "raman_active": false, "kinetic_energy": "Rb 83%, As 17%"}, {"frequency_cm-1": 81, "symmetry": "B1u (∥ c)", "relative_intensity": 100, "raman_active": false, "kinetic_energy": "Rb 73%, As 27%"}, {"frequency_cm-1": 86, "symmetry": "Ag", "relative_intensity": null, "raman_active": true, "kinetic_energy": "Rb 84%, As 16%"}, {"frequency_cm-1": 88, "symmetry": "B3u (∥ a)", "relative_intensity": 58, "raman_active": false, "kinetic_energy": "Rb 69%, As 31%"}, {"frequency_cm-1": 91, "symmetry": "B3g", "relative_intensity": null, "raman_active": true, "kinetic_energy": "Rb 53%, As 47%"}, {"frequency_cm-1": 96, "symmetry": "B2u (∥ b)", "relative_intensity": 8, "raman_active": false, "kinetic_energy": "As 82%, Rb 18%", "motion": "bends As₆ groups"}, {"frequency_cm-1": 98, "symmetry": "Au", "relative_intensity": null, "raman_active": false, "kinetic_energy": "As 100%", "motion": "bends As₆ groups"}, {"frequency_cm-1": 107, "symmetry": "B1g", "relative_intensity": null, "raman_active": true, "kinetic_energy": "Rb 60%, As 40%"}, {"frequency_cm-1": 109, "symmetry": "B2u (∥ b)", "relative_intensity": 95, "raman_active": false, "kinetic_energy": "Rb 60%, As 40%"}, {"frequency_cm-1": 110, "symmetry": "Ag", "relative_intensity": null, "raman_active": true, "kinetic_energy": "As 86%", "motion": "bends As₆ groups"}, {"frequency_cm-1": 114, "symmetry": "B2g", "relative_intensity": null, "raman_active": true, "kinetic_energy": "As 85%", "motion": "bends As₆ groups"}, {"frequency_cm-1": 198, "symmetry": "Ag", "relative_intensity": null, "raman_active": true, "kinetic_energy": "As 99%", "motion": "stretches As–As symmetrically"}, {"frequency_cm-1": 201, "symmetry": "B1u (∥ c)", "relative_intensity": 0, "raman_active": false, "kinetic_energy": "As 100%", "motion": "bends As₆ groups"}, {"frequency_cm-1": 215, "symmetry": "B3u (∥ a)", "relative_intensity": 62, "raman_active": false, "kinetic_energy": "As 100%", "motion": "stretches As–As"}, {"frequency_cm-1": 217, "symmetry": "B1u (∥ c)", "relative_intensity": 37, "raman_active": false, "kinetic_energy": "As 100%", "motion": "stretches As–As"}, {"frequency_cm-1": 277, "symmetry": "B3u (∥ a)", "relative_intensity": 0, "raman_active": false, "kinetic_energy": "As 100%", "motion": "stretches As–As antisymmetrically"}, {"frequency_cm-1": 286, "symmetry": "B2g", "relative_intensity": null, "raman_active": true, "kinetic_energy": "As 100%", "motion": "stretches As–As"}, {"frequency_cm-1": 288, "symmetry": "Ag", "relative_intensity": null, "raman_active": true, "kinetic_energy": "As 100%", "motion": "stretches As–As"}]}, "structure": {"cell": {"a": 9.049, "b": 10.098, "c": 15.087}, "sites": [["Rb", "8f", 0.25, 0.25, 0.25], ["Rb", "8h", 0, 0.2364, 0], ["As", "8i", 0, 0, 0.341], ["As", "16n", 0.2282, 0, 0.4209]], "relaxed_in": "r²SCAN+rVV10", "starting_structure": "a calculated one from the Materials Project"}, "ground_state": {"method": "r²SCAN+rVV10", "program": "dft", "energy_above_hull_meV_per_atom": 0, "magnetic_order": "none"}, "notes_on_the_results": {"notes": ["The second strongest line, at 109 cm⁻¹, is 95% as strong as the strongest, so a small error could make them change places.", "The Born charges, as means over directions and each element's atoms, are 1.14 for Rb and −0.76 for As. A line's dipole needn't follow from the mean Born charges, since their principal values run from 0.35 to 1.82 for Rb and from −1.69 to 0.24 for As.", "The lowest vibration at Γ, at 19 cm⁻¹, is too near zero to tell whether the crystal would distort.", "The remaining notes are on the crystal's structure and ground state.", "At its size, the gap in r²SCAN+rVV10 is typically 20 to 40% too narrow, by our tests, and can be under half the real one."]}, "run_times": {"this_property": ["r²SCAN+rVV10 finite-difference Γ-point phonons with their ground state (10 atoms, 128 k-points): 72 s on 16 vCPUs (AMD EPYC).", "r²SCAN DFPT permittivity and Born charges with their ground state (10 atoms, 128 k-points, further k-points of its own for the field's response): 56 s on 16 vCPUs (AMD EPYC).", "Together these used 34 vCPU-minutes."]}}